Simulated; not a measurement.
{"formula": "C2H7AsO2", "space_group": "C2/c", "property": "refractive index and optical absorption", "method": {"name": "r²SCAN+rVV10 by independent particles, moved to HSE06's gap, without excitons, local fields, phonons or spin–orbit coupling", "program": "dft", "known_error": "In our tests on three crystals of molecules or rare-gas atoms the refractive index was 6 to 9% too high, partly because their relaxed cells are denser than the measured ones."}, "notes": ["The onsets rest on HSE06's gap, which is too narrow in such crystals, and leave out excitons, which lower a real edge and so take back much of that error, or reverse it. In our two tests, that gap lay 0.3 and 0.4 eV above the measured edge of absorption.", "The remaining notes are on the crystal's structure and ground state.", "In a crystal of molecules, the gap in r²SCAN+rVV10 was typically 35 to 45% narrower than by G₀W₀ in our tests."], "structure": {"cell": {"a": 15.417, "b": 6.334, "c": 11.311, "beta": 126.17}, "sites": [["C", "8f", 0.0869, 0.1571, 0.4534], ["C", "8f", 0.1137, 0.2931, 0.7441], ["H", "8f", 0.0012, 0.1931, 0.3881], ["H", "8f", 0.0278, 0.3244, 0.6767], ["H", "8f", 0.1014, -0.0071, 0.4894], ["H", "8f", 0.1202, 0.1892, 0.3926], ["H", "8f", 0.1322, 0.131, 0.7839], ["H", "8f", 0.1572, 0.3159, 0.1398], ["H", "8f", 0.1571, 0.4043, 0.8348], ["As", "8f", 0.1609, 0.3319, 0.6231], ["O", "8f", 0.1246, 0.4148, 0.0509], ["O", "8f", 0.2058, 0.1948, 0.28]], "relaxed_in": "r²SCAN+rVV10", "starting_structure": "a measured one from the Crystallography Open Database"}, "values": {"refractive_index_at_long_wavelengths": 1.61, "electronic_permittivity": 2.6, "refractive_index_at_589_nm": 1.63, "refractive_index_at_589_nm_by_polarisation": {"along b": 1.61, "at 7° from a": 1.63, "nearly perpendicular to the ab plane": 1.65}, "birefringence_at_long_wavelengths": 0.037, "birefringence_at_589_nm": 0.04, "abbe_number": 57, "onset_of_direct_absorption_at_1_per_μm_eV": 6.57, "onset_above_band_gap_eV": 0.04, "onset_of_direct_absorption_at_10_per_μm_eV": 7.53, "direct_absorption_at_589_nm_per_μm": 0, "efficiency_of_an_ideal_solar_cell_0.5_μm_thick_by_direct_absorption_percent": 0.0}, "ground_state": {"method": "r²SCAN+rVV10", "program": "dft", "energy_above_hull_meV_per_atom": 133, "magnetic_order": "none"}, "notes_on_the_results": {"notes": ["Every transition is moved up by 1.14 eV, which makes the least direct gap 6.53 eV, as in HSE06. That is also its band gap.", "The transition across r²SCAN+rVV10's least direct gap, at Γ, is allowed: its Kane energy 2|p|²/m is 2.18 eV, as a mean over polarisations.", "Some polarisation reaches 1 per μm at 6.53 eV, and at 7.24 eV all of them do, a spread of 0.71 eV. The first polarisation lies at 6° from c and the last nearly perpendicular to the bc plane, 89° apart.", "Up to 14 eV, the mean ε₂, smoothed by 0.1 eV, has peaks of 2.1 at 9.1 eV and 3.8 at 11.0 eV."]}, "run_times": {"this_property": ["HSE06 single point with band energies (48 atoms, 12 k-points, bands at 5 k-points): 18 s on 16 vCPUs (AMD EPYC).", "r²SCAN+rVV10 single point with independent-particle optics (48 atoms, 45 k-points, 196 bands, k·p interpolation between the k-points): 45 s on 16 vCPUs (AMD EPYC).", "r²SCAN+rVV10 single point with independent-particle optics (48 atoms, 45 k-points, 1 k-point for the optics, 77 empty bands): 23 s on 16 vCPUs (AMD EPYC).", "Together these used 23 vCPU-minutes."]}}